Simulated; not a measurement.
{"formula": "YAlTe2", "space_group": "Pm", "property": "refractive index and optical absorption", "method": {"name": "r²SCAN+rVV10 by independent particles, moved to HSE06's gap, without excitons, local fields, phonons or spin–orbit coupling", "program": "dft", "known_error": "In our tests on 54 crystals with direct gaps over 1.2 eV, it missed the refractive index measured below the gap by 3% on average, while Abbe numbers were about a quarter too high, and absorption near the edge was often only half the measured."}, "notes": ["Coordinates of k are in the reciprocal axes of the conventional cell."], "caution": "Some of these results are doubtful; see the notes after them.", "structure": {"cell": {"a": 4.261, "b": 4.252, "c": 6.21, "beta": 109.81}, "sites": [["Y", "1a", 0, 0, 0], ["Al", "1b", 0.2663, 0.5, 0.384], ["Te", "1a", 0.715, 0, 0.4076], ["Te", "1b", 0.4199, 0.5, 0.8376]], "relaxed_in": "r²SCAN+rVV10", "starting_structure": "a calculated one from the Alexandria database"}, "values": {"refractive_index_at_long_wavelengths": 4.93, "electronic_permittivity": 24.4, "refractive_index_at_589_nm": 3.54, "refractive_index_at_589_nm_by_polarisation": {"along b": 2.71, "at 3° from a": 4.06, "nearly perpendicular to the ab plane": 4.46}, "birefringence_at_long_wavelengths": 2.769, "birefringence_at_589_nm": 1.748, "abbe_number": null, "onset_of_direct_absorption_at_1_per_μm_eV": 0.41, "onset_above_band_gap_eV": 0.13, "onset_of_direct_absorption_at_10_per_μm_eV": 1.07, "direct_absorption_at_589_nm_per_μm": 52, "efficiency_of_an_ideal_solar_cell_0.5_μm_thick_by_direct_absorption_percent": 4.3}, "ground_state": {"method": "r²SCAN+rVV10", "program": "dft", "energy_above_hull_meV_per_atom": 85, "magnetic_order": "none"}, "notes_on_the_results": {"notes": ["Every transition is moved up by 0.26 eV, which makes the least direct gap 0.41 eV, as in HSE06. The band gap in HSE06 is 0.29 eV, and without phonons nothing is absorbed between the two.", "The transition across r²SCAN+rVV10's least direct gap, at a point near k = (0.45, 0, −0.28), is allowed: its Kane energy 2|p|²/m is 4.03 eV, as a mean over polarisations.", "Some polarisation reaches 1 per μm at 0.41 eV, and at 1.12 eV all of them do, a spread of 0.71 eV. The first polarisation lies along b and the last perpendicular to the ab plane, 90° apart.", "Up to 7 eV, the mean ε₂, smoothed by 0.1 eV, has peaks of 12 at 0.6 eV, 20 at 1.8 eV and 16 at 4.0 eV.", "Light of 589 nm lies above the direct gap, so the index there is the real part of a complex one, which we haven't tested and which can change fast with the wavelength. The mean index doesn't rise from 656 nm to 486, where it is 4.12 and 3.18, so it has no Abbe number.", "Sunlight (AM1.5G) offers 69.0 mA/cm² above the band gap of 0.29 eV, of which a film 500 nm thick on a mirror, with no reflection at its front, absorbs 66.8 by direct transitions. With only the radiative loss of a perfect absorber with that gap, a film's efficiency would be 4.3%. That is as uncertain as the absorption near the edge.", "The shift exceeds the gap that it corrects, so the strength of the absorption near the edge is uncertain. If p, d or f levels of Te form a band edge, spin–orbit coupling mixes them, which can shrink the spread between polarisations.", "Spin–orbit coupling, which is left out, narrows the least direct gap by 0.09 eV, and may move the onsets by as much. A solar cell's efficiency could be far from this one.", "Spin–orbit coupling may invert these bands, which would make this spectrum's edge false.", "The onsets share the error of HSE06's gap. In our tests on 27 semiconductors to which it gave under 1 eV, HSE06 missed the measured gap by 0.2 eV on average.", "The remaining notes are on the crystal's structure and ground state.", "In r²SCAN+rVV10, a gap as narrow as this crystal's is often half the real one, or less."]}, "run_times": {"this_property": ["HSE06 single point with band energies, 3 runs (4 atoms, 160 k-points): from 15 s (bands at 12 k-points) to 19 s (bands at 10 k-points) on 16 vCPUs (AMD EPYC), summing to 50 s.", "r²SCAN+rVV10 single point with independent-particle optics (4 atoms, 280 k-points, 140-point k-mesh for the optics, 48 bands, k·p interpolation between the k-points): 39 s on 4 vCPUs (AMD EPYC).", "r²SCAN+rVV10 single point with independent-particle optics (4 atoms, 280 k-points, 1 k-point for the optics, 11 empty bands): 27 s on 4 vCPUs (AMD EPYC).", "Together these used 18 vCPU-minutes."]}}